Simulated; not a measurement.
{"formula": "Ta3Nb5", "space_group": "P4/mmm", "property": "relaxed structure and formation energy", "method": {"name": "r²SCAN", "program": "dft", "known_error": "On alloys and other crystals with few anions or none in our tests, it missed measured formation enthalpies by 0.05 eV per atom and volumes by 1.5% on average. Its competing phases and elements may have used one too. Put on one zero, their energies agreed within 0.13 meV per atom in nine of ten, but about one magnetic run in fifty ended in another state."}, "notes": ["A learned potential took the relaxation's first steps, and DFT finished it. No distortion of lower symmetry was looked for, except any that an order of spins or orbitals brings, so the crystal may be unstable against one.", "The values with spin–orbit coupling rest on a further run, with no atom moved. All the others leave it out.", "The hull is built from a list of measured and predicted phases of these elements, in the same method. Most of those were relaxed by a learned potential and then loosely by DFT, which in a few left the potential's cell as it was.", "In our tests the cohesive energies of 22 transition metals missed by 0.4 eV per atom on average, and a compound carries its elements' errors in proportion.", "The states at the Fermi level are averaged over about 0.1 eV.", "A label such as Ta1 counts that element's sites, in the structure's order.", "The formation energy is relative to bcc Ta and bcc Nb.", "Our list of phases has no other structure of this formula, so none was compared."], "structure": {"cell": {"a": 3.303, "c": 13.227}, "sites": [["Ta", "1a", 0, 0, 0], ["Ta", "2h", 0.5, 0.5, 0.3753], ["Nb", "1b", 0, 0, 0.5], ["Nb", "2g", 0, 0, 0.2491], ["Nb", "2h", 0.5, 0.5, 0.1258]], "relaxed_in": "r²SCAN", "before_relaxation": {"source": "a calculated one from the Alexandria database", "space_group": "P4/mmm", "cell": {"a": 3.313, "c": 13.262}, "sites": [["Ta", "1a", 0, 0, 0], ["Ta", "2h", 0.5, 0.5, 0.3753], ["Nb", "1b", 0, 0, 0.5], ["Nb", "2g", 0, 0, 0.2494], ["Nb", "2h", 0.5, 0.5, 0.1256]]}}, "values": {"formation_energy_eV_per_atom": 0.002, "energy_above_hull_meV_per_atom": 7, "cohesive_energy_eV_per_atom": 7.0, "band_gap_eV": 0.0, "states_at_fermi_level_per_eV_per_atom": 1.4, "unenhanced_sommerfeld_coefficient_mJ_per_K2_per_mol_of_atoms": 3.29, "density_g_per_cm3": 11.59, "volume_Å3_per_atom": 18.04, "magnetic_order": "none", "formation_energy_with_spin_orbit_eV_per_atom": 0.0, "band_gap_with_spin_orbit_eV": 0.0, "states_at_fermi_level_with_spin_orbit_per_eV_per_atom": 1.41, "dimensions_of_bonding": 3, "is_polar": false, "nearest_neighbours_Å": {"Nb–Nb": 2.85, "Ta–Nb": 2.86}, "neighbours": {"Ta1": "10 Nb (8 at 2.87 and 2 at 3.29 Å) and 4 Ta at 3.30 Å", "Ta2": "9 Nb (4 at 2.86, 4 at 2.87 and 1 at 3.30 Å) and 5 Ta at 3.30 Å", "Nb1": "8 Ta at 2.86 Å and 6 Nb (4 at 3.30 and 2 at 3.32 Å)", "Nb2": "9 Nb (4 at 2.85, 4 at 3.30 and 1 at 3.32 Å) and 5 Ta (4 at 2.87 and 1 at 3.29 Å)", "Nb3": "9 Nb (4 at 2.85, 4 at 3.30 and 1 at 3.33 Å) and 5 Ta (4 at 2.87 and 1 at 3.30 Å)"}, "lowest_mixture_of_other_formulas": [{"formula": "Ta2Nb3", "space_group": "C2/m", "share_of_atoms": 0.882, "formation_energy_eV_per_atom": -0.005, "structure_is_by_analogy": true}, {"formula": "Ta3Nb13", "space_group": "Amm2", "share_of_atoms": 0.118, "formation_energy_eV_per_atom": -0.003, "structure_is_from": "Alexandria"}], "energy_above_that_mixture_meV_per_atom": 7}, "notes_on_the_results": {"notes": ["The relaxed crystal is itself among the listed phases, one from Alexandria.", "No lower state came from starting with parallel or opposed spins."]}, "run_times": {"relaxation_and_ground_state": ["The learned potential PET-MAD, first guess at the structure, which DFT may not use (8 atoms): 12 s on 4 vCPUs (AMD EPYC).", "r²SCAN single point, 20 runs: from 6 s (8 atoms, 256 k-points, light settings) to 27 s (16 atoms, 128 k-points, spin-polarised, light settings) on 4 vCPUs (AMD EPYC), summing to 4.7 min.", "r²SCAN single point (16 atoms, 128 k-points, spin-polarised, light settings): 15 s on 16 vCPUs (AMD EPYC).", "r²SCAN relaxation (8 atoms, 256 k-points, 5 steps): 15 s on 4 vCPUs (AMD EPYC).", "r²SCAN single point with band energies (8 atoms, 288 k-points, bands at 169 k-points): 16 s on 4 vCPUs (AMD EPYC).", "r²SCAN single point with density of states (8 atoms, 144 k-points, 1,152-point k-mesh for the density of states): 14 s on 4 vCPUs (AMD EPYC).", "r²SCAN+SOC single point with density of states (8 atoms, 144 k-points, 1,152-point k-mesh for the density of states): 16 s on 16 vCPUs (AMD EPYC).", "Together these used 31 vCPU-minutes."]}}